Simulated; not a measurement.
{"formula": "W2MoS6", "space_group": "P-6m2", "property": "electronic permittivity and Born charges", "method": {"name": "HSE06 perturbation theory, with the ions held, on the structure from r²SCAN+rVV10", "program": "dft", "known_error": "In our tests of HSE06 on 19 crystals without moments, the electronic permittivity was typically 2% from the measured one, and at worst 35% too low."}, "notes": ["The indices and the reflectance, at normal incidence, hold well below the gap and above the vibrations, and the polarisability is by Clausius and Mossotti's relation. A single permittivity is a mean over directions, and the single index and the reflectance follow from the mean electronic permittivity. The principal indices are listed lowest first, and the birefringence is their spread.", "Tensors have x along a and y in the plane of a and b, and a Born tensor is that of the atom at its site's listed position, with a row for each direction of the field. An element's sites are numbered in the structure's order.", "The structure's stability wasn't tested in HSE06.", "The values leave out spin–orbit coupling."], "caution": "Some of these results are doubtful; see the notes after them.", "structure": {"cell": {"a": 3.17, "c": 19.291}, "sites": [["W", "2g", 0, 0, 0.3231], ["Mo", "1c", "1/3", "2/3", 0], ["S", "2g", 0, 0, 0.0807], ["S", "2h", "1/3", "2/3", 0.2421], ["S", "2h", "1/3", "2/3", 0.4041]], "relaxed_in": "r²SCAN+rVV10", "starting_structure": "a calculated one from the Alexandria database"}, "values": {"electronic_permittivity": 10.1, "refractive_index": 3.18, "principal_refractive_indices": [2.161, 3.588, 3.588], "birefringence": 1.427, "reflectance_below_the_gap": 0.272, "electronic_polarisability_Å3_per_formula_unit": 30.2, "electronic_permittivity_tensor": [[12.9, 0, 0], [0, 12.9, 0], [0, 0, 4.67]], "born_charges_e": [{"site": "W", "mean": -0.42, "tensor": [[-0.5, 0, 0], [0, -0.5, 0], [0, 0, -0.25]]}, {"site": "Mo", "mean": -0.8, "tensor": [[-1.01, 0, 0], [0, -1.01, 0], [0, 0, -0.39]]}, {"site": "S1", "mean": 0.4, "tensor": [[0.5, 0, 0], [0, 0.5, 0], [0, 0, 0.2]]}, {"site": "S2", "mean": 0.21, "tensor": [[0.25, 0, 0], [0, 0.25, 0], [0, 0, 0.12]]}, {"site": "S3", "mean": 0.21, "tensor": [[0.25, 0, 0], [0, 0.25, 0], [0, 0, 0.12]]}]}, "ground_state": {"method": "r²SCAN+rVV10", "program": "dft", "energy_above_hull_meV_per_atom": 8, "magnetic_order": "none"}, "notes_on_the_results": {"notes": ["Those differ slightly, which adds to the error of any difference between the runs, and can by itself fail a check.", "The field's k-mesh was a little too coarse. So HSE06's response is corrected by two thirds of the change that r²SCAN shows from that mesh to a converged one, since HSE06's electronic permittivity changed by about that share in our tests. Uncorrected, the mean electronic permittivity is 10.00.", "Where the gap without exact exchange is narrow or closed, as it is here, HSE06's electronic permittivity can be far off.", "The remaining notes are on the crystal's structure and ground state.", "In a separate calculation of its elastic constants at 0 K, a strain lowered the structure's energy, so it came out mechanically unstable. These values are for it undistorted.", "At its size, the gap in r²SCAN+rVV10 is typically 20 to 40% too narrow, by our tests, and can be under half the real one."]}, "run_times": {"this_property": ["HSE06 single point (9 atoms, 36 k-points): 7 s on 16 vCPUs (Intel Xeon).", "HSE06 DFPT permittivity and Born charges with their ground state (9 atoms, 36 k-points): 4.0 min on 16 vCPUs (AMD EPYC).", "r²SCAN DFPT permittivity and Born charges with their ground state (9 atoms, 36 k-points): 31 s on 4 vCPUs (AMD EPYC).", "r²SCAN DFPT permittivity and Born charges with their ground state (9 atoms, 162 k-points, further k-points of its own for the field's response): 47 s on 16 vCPUs (Intel Xeon).", "Together these used 80 vCPU-minutes."]}}